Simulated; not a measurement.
{"material": "amorphous Co₇₁B₂₃Ta₆", "nominal_atomic_percent": {"B": 23.0, "Co": 71.0, "Ta": 6.0}, "how_its_cells_were_made": "The learned potential PET-OMat-S 1.0 cooled 4 melts of about 100 atoms (starting temperature 2400 to 2600 K) at 67 to 72 K/ps, with its pressure corrected to DFT's, to 45% of their starting temperature, and then to 300 K in a few ps. VASP, in r²SCAN at one k-point, with collinear spin from a ferromagnetic start, then relaxed each glass's atoms and volume at 0 K. So fast a quench leaves more disorder than a real glass has, and the composition may really crystallise or unmix.", "cell": "Number 1 of 4. One cell's values scatter about the glass's.", "atoms_in_the_cell": {"B": 23, "Co": 71, "Ta": 6}, "structure": {"method": "A learned potential's quench, relaxed in r²SCAN by VASP.", "cubic_cell_side_angstrom": 9.976, "positions_angstrom": {"B": [[1.41, 6.3, 3.66], [2.77, 9.09, 6.67], [9.53, 8.11, 2.05], [7.96, 0.8, 9.03], [1.16, 1.81, 7.43], [7.48, 6.79, 6.17], [9.23, 8.95, 5.19], [7.18, 2.04, 4.8], [4.26, 1.69, 7.34], [8.09, 0.7, 1.9], [3.5, 3.74, 2.07], [7.69, 3.48, 7.51], [6.48, 5.38, 6.94], [8.53, 0.06, 7.5], [4.68, 0.35, 3.67], [5.17, 9.36, 0.37], [7.55, 2.51, 1.6], [0.45, 5.43, 0.18], [5.72, 2.99, 4.08], [5.59, 4.06, 9.71], [2.19, 4.25, 5.77], [5.75, 8.08, 5.77], [6.73, 5.58, 3.36]], "Co": [[2.85, 3.12, 7.31], [3.9, 7.47, 6.51], [6.95, 5.14, 8.79], [9.65, 7.36, 6.37], [1.79, 4.37, 1.24], [2.51, 6.81, 0.01], [7.19, 2.81, 9.45], [3.23, 6.08, 4.77], [4.11, 8.39, 8.75], [0.28, 6.19, 8.3], [9.13, 3.94, 1.3], [6.45, 1.38, 3.03], [6.66, 9.31, 8.66], [1.62, 8.03, 2.4], [5.58, 6.06, 5.26], [7.87, 6.98, 2.26], [2.32, 4.19, 3.72], [1.81, 8.01, 5.15], [7.57, 8.77, 6.42], [0.25, 0.01, 1.66], [9.12, 1.87, 3.19], [4.17, 3.98, 5.52], [4.36, 8.33, 4.23], [9.97, 4.16, 3.42], [3.93, 8.14, 1.44], [8.86, 3.29, 5.44], [2.16, 5.92, 6.97], [9.12, 1.7, 0.45], [0.6, 5.41, 5.26], [8.66, 0.84, 5.46], [1.16, 2.35, 9.36], [9.69, 7.43, 3.97], [4.89, 4.59, 3.3], [0.61, 3.84, 7.12], [8.21, 8.95, 0.68], [5.07, 1.76, 5.54], [2.65, 0.66, 7.9], [7.05, 7.64, 4.28], [0.44, 7.85, 0.19], [8.34, 9.39, 3.32], [1.7, 8.11, 8.01], [6.35, 9.88, 4.81], [8.53, 5.24, 6.91], [7.43, 3.67, 3.31], [6.62, 0.84, 0.63], [4.91, 9.65, 6.83], [3.04, 0.47, 5.25], [4.9, 0.84, 8.98], [3.89, 2.25, 3.47], [0.1, 9.93, 8.97], [4.35, 5.24, 0.8], [9.15, 1.95, 7.75], [6.06, 7.24, 7.61], [0.18, 6.07, 2.03], [4.35, 0.85, 1.53], [8.64, 7.94, 8.44], [8.27, 5.59, 4.59], [6.6, 3.8, 5.74], [5.42, 3.27, 7.74], [5.34, 6.78, 2.68], [5.49, 3.01, 1.57], [8.57, 6.25, 0.14], [2.76, 9.91, 3.0], [0.65, 9.89, 4.01], [2.99, 6.14, 2.44], [0.7, 9.87, 6.55], [6.83, 1.38, 7.1], [1.99, 4.69, 8.98], [9.19, 4.09, 8.98], [6.1, 9.06, 2.32], [6.82, 4.96, 1.3]], "Ta": [[2.43, 9.83, 0.25], [3.6, 2.76, 9.8], [4.32, 5.47, 8.19], [1.57, 2.13, 2.15], [6.15, 7.22, 0.2], [1.17, 2.19, 5.11]]}}, "density": {"method": "The volume that VASP's r²SCAN gave after the learned potential's quench.", "known_error": "Against 31 measured amorphous metals it was 3% high on average, and its root-mean-square error in a change was 9%.", "g_per_cm3": 9.23}}